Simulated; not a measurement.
{"what": "the F 1s, Ga 2p and N 1s XPS lines at a defect", "defect": "a vacancy of N", "passivant": "F", "place": "1.5 Å into the GaN from interface 1, the Ga face, (0001), of GaN under Al₂O₃", "stack": "Al₂O₃ on GaN(0001)", "model": "The clean cell has 285 atoms and is 11.5 × 11.5 Å in the plane. It repeats 13 Å of GaN and 11 Å of amorphous Al₂O₃, with no vacuum. The cell is a periodic stack of 13 Å of GaN(0001), at its own r²SCAN lattice in the plane, and 11 Å of amorphous Al₂O₃, of about 3.2 g/cm³. The channel's two faces have 14 Ga–O, 12 N–Al, 3 N–H and 1 Ga–H bonds. The film has just enough oxygen to close every shell. The learned potentials NEP89 and PET-MAD melted the film and cooled it over about 110 ps, with restraints that kept the faces' chosen bonds, the layers and a small dipole, and hindered its crystallising. It was chosen from several such quenches for a clean gap and a weak field in the channel, in r²SCAN. r²SCAN made and undid 24 defects in it, to let it settle, and relaxed its atoms and its period. A real interface has many local structures, and this is only one model. The disorder of so small a cell leaves a built-in field of about 0.9 V/nm in the film, in HSE06, which shifts its levels with depth. The Al₂O₃ has partly ordered, following the crystal, with its O in five planes, so it is no true glass, though its band edges are taken as the glass's.", "method": "XPS binding energies by ΔSCF in VASP 6.6.1, with plane waves to 420 eV and PAW potentials, in the screened hybrid HSE06, the meta-GGA r²SCAN and the GGA PBEsol, each self-consistent. A binding energy is the total energy with one core electron taken from one atom, less the ground state's, with the atoms held. The valence electrons relax about the hole. The hole is spherical and has no spin, and the other core electrons are frozen, so there are no multiplets, spin–orbit splittings, satellites or widths. The structures were relaxed beforehand in our DFT code's HSE06. The runs have the one k-point (¼, ¼, ¼). The electron leaves the cell, and the hole's periodic images are removed by this study's own solution of Komsa and Pasquarello's model, with the layers' calculated optical permittivities. That leaves a lone hole at its nearest interface, with the thick layer on each side going on for ever, and with any layer of under 8.5 Å between them as it is. No layer has free carriers. The defect has the lowest form that a search found near its site, from starts that were built by rule or proposed by learned potentials. It's named as it was built, and its bonds show what it became. Only a few of the added and near atoms have a hole. Most near ones were picked for a bond to an added atom or for the largest change of their potential in our DFT code, so they aren't typical. Each charge has the spin that a search for lower electronic states found in our DFT code, and keeps it with the hole. Of the charges that stayed at the defect, those given are up to three that HSE06 has lowest as the Fermi level crosses the gap of GaN, with the one at its top, and the neutral one of a bare O vacancy. None under −4 was tried, and those over +4 only for some impurities and added protons. The defect's own images are removed by that model too, with static permittivities, and its cell is lined up with the clean stack at the far atoms. The PAW files are Al_GW, F, Ga_d, H, N and O. VASP's warning from BRMIX comes once, as a charged cell's run starts from neutral atoms' densities, and is harmless there. Where mixing didn't settle, a run went on by direct minimisation, and any error from FEXCP is that first try's.", "known_errors": "Against measurements, this study's HSE06 values (r²SCAN's at metals) were off on average by 0.32 eV (28.4%) in 55 shifts of atoms at interfaces or defects (with the right sign in 50 of the 51 of 0.3 eV or more), 0.33 eV (12.1%) in 16 shifts between layers (with the right sign in 16 of the 16 of 0.3 eV or more) and 0.42 eV (42% of a typical shift of 1 eV) in 38 lines counted from another element's or from a metal's Fermi level. Our marks are 25% with nine right signs in ten for each of the first two groups, and 0.5 eV for the third. By those, the first misses. Without GeO₂'s values, whose miss led us to change Ge's PAW file, the first group was 0.29 eV (26.6%) off, and the first misses. 49 more measured values have no calculated one. A measured peak's assignment to a bonding is itself often inferred, and some were measured on another shell, as Ga's and Ge's 3d. Of the shifts in the first two groups, Ga's 6 were 0.39 eV (55%) off, too small. As a test of the frozen core, HSE06's shifts between gas molecules were set against all-electron ΔSCF in PySCF: F 1s was, on average over 9 shifts, 0.05 eV (3%) off, mostly too large; Ga 2p was, on average over 2 shifts, 0.08 eV (5%) too large; N 1s was, on average over 5 shifts, 0.07 eV (2%) off. In r²SCAN, a cell of twice the area moved six shifts in three clean stacks by up to 0.04 eV (4% of a shift of 1 eV), and a 4 × 4 mesh of k-points by up to 0.01. A shift between two layers includes this model's interface dipole. Its error can only be judged from the band offsets, which have the functional's own error too. In our DFT code's HSE06 its barrier for holes from GaN into amorphous Al₂O₃, at its (0001) face, is 0.65 eV (60%) under the median of 5 laboratories' measurements, which span 1.4 eV. In our DFT code's HSE06 its barrier for holes from GaN into amorphous Al₂O₃, at its (000-1) face, is 0.56 eV (28%) under one laboratory's measurement. Over this study's defects the size checks average 0.02, 0.03 and 0.07 eV at charges 0, ±1 and ±2 (about 9, 3 and 6% of the initial-state changes), though far-reaching forms have none. At ±3 and ±4, where few have one, the correction for the defect's images averages 0.4 eV (25%). No higher charge has one, so those are the least sure. ", "conventions": "A shift is positive where the binding energy is higher, and counts from a layer's mean line in the clean stack: Ga 2p and N 1s from that of the GaN. A mean line is that of the layer's regular inner atoms, with their mean initial state and the mean screening of up to three of them. A shift's initial-state part is that of the core's Kohn–Sham level in the ground state, and its final-state part is the rest, which comes from how the hole is screened. Each binding energy is calculated as a difference from the same line in a gas, and put on an absolute scale by the measured F 1s at 694.23 eV in HF (as given in Huang, J. Chem. Theory Comput., 20, 7990, 2024) and N 1s at 405.56 eV in NH₃ (as given in Huang, J. Chem. Theory Comput., 20, 7990, 2024). A shift uses no measured value. The valence edge of GaN is its bulk's, at the layer's middle in the clean stack, in each functional's own bands, and a crystal's includes spin–orbit coupling. Its distance from this cell's last filled level is our DFT code's, with r²SCAN's for PBEsol. A measurement from the Fermi level is higher by that level's height over the edge. An IAO charge is an atom's charge in our DFT code's intrinsic atomic orbitals, in HSE06, without the hole. Atoms keep their numbers in the clean stack. A depth counts from the plane that divides two layers, which an interface's own atoms can lie on either side of. Interface 1 is the Ga face, (0001), of GaN under Al₂O₃. Interface 2 is the N face, (000-1), of GaN under Al₂O₃. Added atoms follow the last. A change is an atom's binding energy with the defect, less its own in the clean stack. Places in Å count from the defect's centre, with z across the layers.", "mean_lines_of_the_clean_stack": [{"line": "Ga 2p", "layer": "GaN", "inner_atoms": 45, "of_which_a_hole_counts_in_the_mean": 1, "shift_eV": "the zero", "Ga 2p binding energy from the valence edge of GaN, less that of gaseous GaCl₃ from the vacuum, eV": {"HSE06": -11.11, "r²SCAN": -10.53, "PBEsol": -10.21}, "standard_deviation_of_their_initial_state_shifts_in_PBEsol_eV": 0.05, "slope_of_the_layer's_initial_state_shifts_along_z_in_PBEsol_eV_per_nm": -0.08, "part of the line that is screening by the other layers, in the continuum model, eV": 0.04}, {"line": "N 1s", "layer": "GaN", "inner_atoms": 45, "of_which_a_hole_counts_in_the_mean": 1, "shift_eV": "the zero", "N 1s binding energy from the valence edge of GaN, eV": {"HSE06": 395.28, "r²SCAN": 395.74, "PBEsol": 396.2}, "standard_deviation_of_their_initial_state_shifts_in_PBEsol_eV": 0.04, "slope_of_the_layer's_initial_state_shifts_along_z_in_PBEsol_eV_per_nm": -0.08, "part of the line that is screening by the other layers, in the continuum model, eV": 0.04}], "the_same_atoms_in_the_clean_stack": [{"atom": "Ga139", "place": "0.8 Å into the GaN from interface 1", "bonds_angstrom": {"N124": 1.945, "N134": 1.949, "O154": 1.952, "N125": 1.961}, "iao_charge": 0.94, "Ga 2p shift, eV": {"HSE06": 0.46, "r²SCAN": 0.43, "PBEsol": 0.39}, "parts_of_PBEsol's_shift_eV": {"initial_state": 0.15, "final_state": 0.24}}, {"atom": "N128", "place": "1.6 Å into the GaN from interface 1", "bonds_angstrom": {"Ga113": 1.923, "Ga141": 1.925, "Ga142": 1.93, "Ga146": 1.931}, "iao_charge": -0.87, "N 1s shift, eV": {"HSE06": -0.07, "r²SCAN": -0.07, "PBEsol": -0.06}, "parts_of_PBEsol's_shift_eV": {"initial_state": -0.22, "final_state": 0.16}}], "with_the_defect": [{"charge": "+2", "net_spin_moment_mu_B": 0, "Fermi levels at which our DFT code's HSE06 has it lowest of the charges that stayed at the defect, in eV over the valence edge of GaN where that layer comes nearest, in a gap of 3.21 eV": [0.0, 2.2], "place": "1.3 Å into the GaN from interface 1", "new_bonds_angstrom": {"Ga138–F286": 2.06, "Ga142–F286": 2.16}, "atoms_with_a_hole": [{"atom": "F286", "which": "added", "place": "1.3 Å into the GaN from interface 1", "bonds_angstrom": {"Ga138": 2.061, "Ga142": 2.162}, "bond_angles_degrees": [121], "iao_charge": -0.45, "F 1s binding energy from the valence edge of GaN, eV": {"HSE06": 685.27, "r²SCAN": 685.81, "PBEsol": 685.78}}, {"atom": "Ga139", "which": "2.3 Å from the defect's centre", "place": "0.6 Å into the GaN from interface 1", "bonds_angstrom": {"O154": 1.854, "N134": 1.904, "N125": 1.906}, "bond_angles_degrees": [112, 112, 133], "iao_charge": 1.03, "Ga 2p shift, eV": {"HSE06": 2.07, "r²SCAN": 1.99, "PBEsol": 1.82}, "parts_of_PBEsol's_shift_eV": {"initial_state": 1.53, "final_state": 0.29}, "change_eV": {"HSE06": 1.62, "r²SCAN": 1.56, "PBEsol": 1.43}, "parts_of_PBEsol's_change_eV": {"initial_state": 1.38, "final_state": 0.05}}, {"atom": "N128", "which": "3.1 Å from the defect's centre", "place": "1.7 Å into the GaN from interface 1", "bonds_angstrom": {"Ga142": 1.869, "Ga141": 1.933, "Ga113": 1.936, "Ga146": 1.966}, "iao_charge": -0.87, "N 1s shift, eV": {"HSE06": 0.92, "r²SCAN": 0.89, "PBEsol": 0.83}, "parts_of_PBEsol's_shift_eV": {"initial_state": 0.69, "final_state": 0.14}, "change_eV": {"HSE06": 0.99, "r²SCAN": 0.95, "PBEsol": 0.89}, "parts_of_PBEsol's_change_eV": {"initial_state": 0.91, "final_state": -0.02}}], "near_atoms_angstrom": {"F286": [0.0, 0.0, 0.0], "Ga138": [-0.56, -1.95, 0.34], "Ga142": [2.0, 0.69, 0.43], "Ga139": [-1.6, 1.48, 0.73], "Ga109": [-0.05, 0.07, -2.55], "O153": [-0.62, -1.93, 2.14], "O154": [-1.48, 0.85, 2.47], "O157": [2.14, 0.54, 2.21], "N123": [0.89, -2.99, -0.22], "N128": [3.06, -0.66, -0.31], "N125": [-0.92, 3.03, -0.14], "N129": [2.12, 2.42, -0.25], "N134": [-3.13, 0.78, -0.16], "N133": [-2.35, -2.22, -0.17], "N93": [-0.51, -1.74, -2.76], "N97": [1.72, 0.6, -2.82], "N94": [-1.39, 1.35, -2.78]}, "PBEsol's initial-state changes of the near atoms' lines, with no hole, eV": {"Ga138 2p": 1.36, "Ga142 2p": 1.35, "Ga139 2p": 1.38, "Ga109 2p": 1.39, "O153 1s": 0.84, "O154 1s": 0.89, "O157 1s": 0.94, "N123 1s": 0.89, "N128 1s": 0.91, "N125 1s": 0.88, "N129 1s": 0.91, "N134 1s": 0.84, "N133 1s": 0.88, "N93 1s": 0.89, "N97 1s": 0.88, "N94 1s": 0.86}}, {"charge": "0", "net_spin_moment_mu_B": 0, "Fermi levels at which our DFT code's HSE06 has it lowest of the charges that stayed at the defect, in eV over the valence edge of GaN where that layer comes nearest, in a gap of 3.21 eV": [2.2, 3.21], "place": "0.4 Å into the GaN from interface 1", "new_bonds_angstrom": {"Ga109–Ga138": 2.66, "Ga139–F286": 1.95, "Ga142–F286": 1.89}, "atoms_with_a_hole": [{"atom": "F286", "which": "added", "place": "0.4 Å into the GaN from interface 1", "bonds_angstrom": {"Ga142": 1.895, "Ga139": 1.95}, "bond_angles_degrees": [142], "iao_charge": -0.45, "F 1s binding energy from the valence edge of GaN, eV": {"HSE06": 683.62, "r²SCAN": 684.25, "PBEsol": 684.37}}, {"atom": "Ga139", "which": "bonded to the added F", "place": "0.6 Å into the GaN from interface 1", "bonds_angstrom": {"O154": 1.906, "N125": 1.923, "N134": 1.925, "F286": 1.95}, "iao_charge": 1.02, "Ga 2p shift, eV": {"HSE06": 1.15, "r²SCAN": 1.1, "PBEsol": 0.98}, "parts_of_PBEsol's_shift_eV": {"initial_state": 0.68, "final_state": 0.3}, "change_eV": {"HSE06": 0.7, "r²SCAN": 0.67, "PBEsol": 0.59}, "parts_of_PBEsol's_change_eV": {"initial_state": 0.53, "final_state": 0.06}}, {"atom": "N128", "which": "3.4 Å from the defect's centre", "place": "1.6 Å into the GaN from interface 1", "bonds_angstrom": {"Ga142": 1.887, "Ga141": 1.934, "Ga113": 1.94, "Ga146": 1.962}, "iao_charge": -0.86, "N 1s shift, eV": {"HSE06": 0.22, "r²SCAN": 0.21, "PBEsol": 0.19}, "parts_of_PBEsol's_shift_eV": {"initial_state": 0.09, "final_state": 0.1}, "change_eV": {"HSE06": 0.28, "r²SCAN": 0.28, "PBEsol": 0.26}, "parts_of_PBEsol's_change_eV": {"initial_state": 0.32, "final_state": -0.06}}], "near_atoms_angstrom": {"F286": [0.0, 0.0, 0.0], "Ga142": [1.81, 0.13, -0.53], "Ga139": [-1.74, 0.85, -0.27], "O154": [-1.83, 0.33, 1.56], "O157": [2.18, -0.02, 1.23], "Ga138": [-0.71, -2.23, -0.91], "Al276": [-1.06, -1.15, 2.16], "O153": [-0.88, -2.45, 0.98], "N125": [-1.13, 2.46, -1.12], "N129": [1.96, 1.86, -1.23], "Ga109": [-0.3, -0.68, -3.03], "Ga143": [0.61, 3.06, -0.49], "O206": [0.55, -1.35, 2.96], "N128": [2.87, -1.25, -1.28], "Al214": [2.2, -1.48, 2.22], "N134": [-3.33, 0.19, -1.13], "O158": [0.66, 3.25, 1.4]}, "PBEsol's initial-state changes of the near atoms' lines, with no hole, eV": {"Ga142 2p": 0.41, "Ga139 2p": 0.53, "O154 1s": -0.1, "O157 1s": -0.09, "Ga138 2p": 0.12, "Al276 2p": 0.04, "O153 1s": -0.14, "N125 1s": 0.18, "N129 1s": 0.19, "Ga109 2p": -0.03, "Ga143 2p": 0.13, "O206 1s": 0.09, "N128 1s": 0.32, "Al214 2p": 0.0, "N134 1s": 0.26, "O158 1s": 0.1}}], "agreement_of_the_functionals_on_the_changes": {"margin": 0.1, "all methods": {"on_each_atom's_sign": {"agree": 4, "disagree": 0}, "on_each_pair's_order": {"agree": 6, "disagree": 0}}, "r²SCAN against HSE06": {"on_each_atom's_sign": {"agree": 4, "disagree": 0}, "on_each_pair's_order": {"agree": 6, "disagree": 0}, "mean_difference": -0.0325, "mean_absolute_difference_as_percent_of_the_mean_size": 3.6, "mean_absolute_difference_in_changes_between_atoms_as_percent_of_their_mean_size": 4.4}, "PBEsol against HSE06": {"on_each_atom's_sign": {"agree": 4, "disagree": 0}, "on_each_pair's_order": {"agree": 6, "disagree": 0}, "mean_difference": -0.105, "mean_absolute_difference_as_percent_of_the_mean_size": 11.7, "mean_absolute_difference_in_changes_between_atoms_as_percent_of_their_mean_size": 12.1}}, "median minutes for one hole on 32 CPUs, with each functional starting from the last one's orbitals": {"PBEsol": 5.6, "r²SCAN": 6.0, "HSE06": 44.0}, "run_times": ["single points of the ground state in VASP, in PBEsol, then r²SCAN, then HSE06, 3 runs (285 atoms): 4,113 to 5,882 s each on 32 vCPUs (AMD EPYC).", "single points with a core hole in VASP, in PBEsol, then r²SCAN, then HSE06, 10 runs (285 atoms): 2,339 to 7,246 s each on 32 vCPUs (AMD EPYC, Intel Xeon)."]}